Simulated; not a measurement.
{"formula": "Mg6RuZn12", "space_group": "R-3", "property": "Mössbauer parameters", "of": {"nucleus": "99Ru"}, "method": {"name": "r²SCAN", "program": "dft", "known_error": "In our tests its isomer shifts missed 11 measured ones by 0.06 mm/s on average, of a range of 1.9."}, "notes": ["The parameters are for atoms at rest. Velocities are for the γ ray of 89.4 keV. The coupling is eQVzz, for the excited level's tabulated quadrupole moment Q of +231 mb (Stone, IAEA, INDC(NDS)-0833, 2021).", "The isomer shift is against Ru metal, from the density at the nucleus by a straight line that is fitted to the measured shifts of 11 sites. Four of those are complex ions, which we calculated in salts of our own choice. We haven't compared this nucleus's calculated couplings with measured ones."], "values": {"sites": {"Ru": {"isomer_shift_mm_per_s": -0.43, "quadrupole_coupling_mm_per_s": -0.37, "Vzz_1e21_V_per_m2": -4.78, "asymmetry": 0, "Vzz_axis": "along c"}}}, "structure": {"cell": {"a": 9.911, "c": 11.031}, "sites": [["Mg", "18f", 0.0282, 0.4296, 0.7134], ["Ru", "3a", 0, 0, 0], ["Zn", "18f", 0.0458, 0.1744, 0.8125], ["Zn", "18f", 0.053, 0.8696, 0.4037]], "relaxed_in": "r²SCAN", "starting_structure": "a calculated one from the Alexandria database"}, "ground_state": {"method": "r²SCAN", "program": "dft", "energy_above_hull_meV_per_atom": 95, "magnetic_order": "none"}, "notes_on_the_results": {"notes": ["By Löwdin's projections, Ru's d orbitals hold 8.24 electrons, and dxy + dx²−y² − (dxz + dyz)/2 − dz² is +0.08, with z along the axis of Vzz. These counts move charge from anions to cations, so they compare only between sites with like neighbours, and to about 0.03 electron. A positive imbalance makes Vzz more positive, but uneven p orbitals, which aren't counted, often outweigh it."]}, "run_times": {"this_property": ["r²SCAN single point with electric field gradients, 2 runs (19 atoms): 21 s (275 k-points) and 47 s (648 k-points) on 16 vCPUs (Intel Xeon).", "r²SCAN single point (19 atoms, 275 k-points): 13 s on 16 vCPUs (AMD EPYC).", "Together these used 22 vCPU-minutes."]}}